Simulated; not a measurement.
{"formula": "TaMn8Ru3", "space_group": "P3m1", "property": "relaxed structure and formation energy", "method": {"name": "r²SCAN", "program": "dft", "known_error": "On magnetic metals in our tests, it missed measured formation enthalpies by 0.08 eV per atom and volumes by 2% on average. Its competing phases and elements may have used any of our builds. Put on one zero, their energies agreed within 0.13 meV per atom in nine of ten, but about one magnetic run in fifty ended in another state."}, "notes": ["A learned potential took the relaxation's first steps, and DFT finished it. No distortion of lower symmetry was looked for, except any that an order of spins or orbitals brings, so the crystal may be unstable against one.", "The values with spin–orbit coupling rest on a further run, with no atom moved and the spins started along c. All the others leave it out.", "The hull is built from a list of measured and predicted phases of these elements, in the same method. Most of those were relaxed by a learned potential and then loosely by DFT, which in a few left the potential's cell as it was.", "In our tests the cohesive energies of 22 transition metals missed by 0.4 eV per atom on average, and a compound carries its elements' errors in proportion.", "The states at the Fermi level are averaged over about 0.1 eV.", "A label such as Mn1 counts that element's sites, in the structure's order.", "The formation energy is relative to bcc Ta, antiferromagnetic δ-Mn (lower in r²SCAN than its usual form) and hcp Ru.", "Our list of phases has no other structure of this formula, so none was compared.", "A non-collinear magnetic order, of which none was calculated, may be lower.", "r²SCAN can give a metal moments that are too large, or that the real one lacks, and can choose the wrong order."], "caution": "Some of these results are doubtful; see the notes after them.", "structure": {"cell": {"a": 4.834, "c": 7.801}, "sites": [["Ta", "1a", 0, 0, 0], ["Mn", "1b", "1/3", "2/3", 0.0677], ["Mn", "1b", "1/3", "2/3", 0.5684], ["Mn", "3d", 0.1598, 0.8402, 0.3217], ["Mn", "3d", 0.5074, 0.4926, 0.813], ["Ru", "1a", 0, 0, 0.6459], ["Ru", "1c", "2/3", "1/3", 0.1354], ["Ru", "1c", "2/3", "1/3", 0.4975]], "relaxed_in": "r²SCAN", "before_relaxation": {"source": "a calculated one from the Alexandria database", "space_group": "P3m1", "cell": {"a": 4.687, "c": 7.671}, "sites": [["Ta", "1a", 0, 0, 0], ["Mn", "1b", "1/3", "2/3", 0.0621], ["Mn", "1b", "1/3", "2/3", 0.5626], ["Mn", "3d", 0.1592, 0.8408, 0.3149], ["Mn", "3d", 0.5082, 0.4918, 0.8068], ["Ru", "1a", 0, 0, 0.6307], ["Ru", "1c", "2/3", "1/3", 0.1371], ["Ru", "1c", "2/3", "1/3", 0.4927]]}}, "values": {"formation_energy_eV_per_atom": 0.014, "energy_above_hull_meV_per_atom": 196, "cohesive_energy_eV_per_atom": 4.38, "band_gap_eV": 0.0, "states_at_fermi_level_per_eV_per_atom": 0.69, "unenhanced_sommerfeld_coefficient_mJ_per_K2_per_mol_of_atoms": 1.62, "density_g_per_cm3": 9.71, "volume_Å3_per_atom": 13.16, "magnetic_order": "antiferromagnetic", "kind_of_order_is_decided_in_this_method": true, "net_moment_μB_per_formula_unit": 0.0, "formation_energy_with_spin_orbit_eV_per_atom": 0.012, "band_gap_with_spin_orbit_eV": 0.0, "states_at_fermi_level_with_spin_orbit_per_eV_per_atom": 0.69, "dimensions_of_bonding": 3, "is_polar": true, "nearest_neighbours_Å": {"Mn–Mn": 2.31, "Mn–Ru": 2.75, "Ta–Ru": 2.76}, "neighbours": {"Ta": "4 Ru (1 at 2.76 and 3 at 2.98 Å) and 12 Mn (6 at 2.82 and 6 at 2.84 Å)", "Mn1": "6 Mn at 2.46 Å, 3 Ta at 2.84 Å and 3 Ru at 2.84 Å [icosahedron]", "Mn2": "6 Mn (3 at 2.40 and 3 at 2.41 Å) and 6 Ru (3 at 2.85 and 3 at 2.86 Å) [icosahedron]", "Mn3": "6 Mn at 2.32 to 2.52 Å, 5 Ru (2 at 2.78, 2 at 2.82 and 1 at 2.86 Å) and 1 Ta at 2.84 Å [icosahedron]", "Mn4": "6 Mn at 2.31 to 2.53 Å, 4 Ru (2 at 2.75, 1 at 2.80 and 1 at 2.85 Å) and 2 Ta at 2.82 Å [icosahedron]", "Ru1": "12 Mn (6 at 2.75 and 6 at 2.86 Å), 1 Ta at 2.76 Å and 3 Ru at 3.02 Å", "Ru2": "12 Mn (6 at 2.82, 3 at 2.84 and 3 at 2.85 Å), 1 Ru at 2.82 Å and 3 Ta at 2.98 Å", "Ru3": "12 Mn (6 at 2.78, 3 at 2.80 and 3 at 2.85 Å) and 4 Ru (1 at 2.82 and 3 at 3.02 Å)"}, "lowest_mixture_of_other_formulas": [{"formula": "Mn3Ru", "space_group": "P4/mmm", "share_of_atoms": 0.5, "formation_energy_eV_per_atom": -0.151, "structure_is_from": "our own calculations"}, {"formula": "Ta2MnRu3", "space_group": "P4/mmm", "share_of_atoms": 0.25, "formation_energy_eV_per_atom": -0.429, "structure_is_from": "Alexandria"}, {"formula": "Mn", "share_of_atoms": 0.25}], "energy_above_that_mixture_meV_per_atom": 196}, "notes_on_the_results": {"notes": ["In its magnetic order, a distortion strains the crystal by up to 0.7% and shifts atoms by up to 0.08 Å, which is averaged out in the structure that is given."]}, "run_times": {"relaxation_and_ground_state": ["The learned potential PET-OMat, first guess at the structure, which DFT may not use (12 atoms): 11 s on 4 vCPUs (AMD EPYC).", "r²SCAN single point, 2 runs (12 atoms, spin-polarised): 1.9 min (320 k-points, light settings) and 4.2 min (75 k-points) on 4 vCPUs (AMD EPYC).", "r²SCAN single point, 3 runs (12 atoms, spin-polarised, light settings): from 2.1 min (320 k-points) to 6.0 min (375 k-points) on 16 vCPUs (AMD EPYC), summing to 10 min.", "r²SCAN relaxation, 5 runs (spin-polarised): from 34 s (12 atoms, 320 k-points, 7 steps) to 85 s (24 atoms, 128 k-points, 8 steps) on 16 vCPUs (AMD EPYC), summing to 5.2 min.", "r²SCAN single point, 20 runs (12 atoms, light settings): from 19 s (375 k-points) to 76 s (320 k-points, spin-polarised) on 4 vCPUs (AMD EPYC), summing to 14 min.", "r²SCAN single point, 48 runs (spin-polarised): from 12 s (12 atoms, 450 k-points, light settings) to 3.0 min (12 atoms, 375 k-points, light settings) on 16 vCPUs (AMD EPYC), summing to 48 min.", "r²SCAN single point, with its SCF unconverged, 2 runs (12 atoms, spin-polarised, light settings): 5.9 min (320 k-points) and 8.9 min (375 k-points) on 4 vCPUs (AMD EPYC).", "r²SCAN single point with band energies (24 atoms, 294 k-points, bands at 213 k-points, spin-polarised): 3.7 min on 16 vCPUs (AMD EPYC).", "r²SCAN single point with density of states (24 atoms, 72 k-points, 576-point k-mesh for the density of states, spin-polarised): 82 s on 16 vCPUs (AMD EPYC).", "r²SCAN+SOC single point with density of states (24 atoms, 72 k-points, 576-point k-mesh for the density of states): 7.3 min on 16 vCPUs (AMD EPYC).", "Together these used 23 vCPU-hours."]}}